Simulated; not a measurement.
{"formula": "Ta2MoCo", "space_group": "Fm-3m", "property": "magnetic ground state among collinear orders", "method": {"name": "r²SCAN", "program": "dft", "known_error": "On metals of V to Ni other than oxides and halides in our tests, it told rightly whether a magnet has a net moment or is an antiferromagnet in 82 of 96, made strong magnets' net moments 14% too large on average, and gave moments to 13 of 22 that have no magnetic order. Its competing phases and elements may have used any of our builds. Put on one zero, their energies agreed within 0.13 meV per atom in nine of ten, but about one magnetic run in fifty ended in another state."}, "notes": ["The moments are spins alone, and a site's is that within a sphere whose radius is about 0.4 of its atom's shortest bond.", "The values with spin–orbit coupling rest on a further run, with no atom moved and the spins started along c. All the others leave it out.", "The polarisation is averaged over about 0.1 eV.", "Moments that are too large can reverse the polarisation's sign, as they do in iron.", "r²SCAN puts the magnetic metals Cr, Fe and Co too low in energy beside many of their compounds, so one that has been made can seem unstable, most of all where that element is among its competing phases.", "In our tests r²SCAN made most magnetic metals' net moments too large, a few by over half. A weak moment can be several times too large, and even a large one may not be real."], "caution": "Some of these results are doubtful; see the notes after them.", "structure": {"cell": {"a": 6.295}, "sites": [["Ta", "8c", 0.25, 0.25, 0.25], ["Mo", "4a", 0, 0, 0], ["Co", "4b", 0.5, 0.5, 0.5]], "relaxed_in": "r²SCAN", "starting_structure": "a calculated one from the Alexandria database"}, "values": {"magnetic_order": "ferromagnetic", "kind_of_order_is_decided_in_this_method": true, "net_moment_μB_per_formula_unit": 1.04, "magnetisation_T": 0.19, "site_moments_μB": {"Ta": -0.04, "Mo": -0.03, "Co": 1.4}, "spin_polarisation_at_fermi_level_percent": 57, "with_spin_orbit": {"sizes_of_spin_moments_μB": {"Co": 1.41}, "net_spin_moment_μB_per_formula_unit": 1.05}, "without_it_on_the_same_k_points": {"sizes_of_spin_moments_μB": {"Co": 1.4}, "net_spin_moment_μB_per_formula_unit": 1.03}, "list_of_orders": [{"order": "parallel spins", "energy_meV_per_magnetic_atom": 0}, {"order": "spins opposed in 1/4 of the Co–Co pairs at 4.45 Å and half at 6.29 Å", "energy_meV_per_magnetic_atom": 32}, {"order": "spins opposed in 2/3 of the Co–Co pairs at 4.45 Å and none at 6.29 Å", "energy_meV_per_magnetic_atom": 42}, {"order": "spins opposed in half of the Co–Co pairs at 4.45 Å and all at 6.29 Å", "energy_meV_per_magnetic_atom": 43}]}, "ground_state": {"method": "r²SCAN", "program": "dft", "energy_above_hull_meV_per_atom": 56}, "notes_on_the_results": {"notes": ["By their coarse meshes of k-points, the list's energies can be several meV off.", "This is the lowest state found from six collinear starts. The list's distances and energies, per Co, are from rougher runs with fewer k-points, on the structure relaxed from parallel spins. With the two compared states relaxed and with the full k-points, the best other state of short period (spins opposed in half of the pairs at 4.45 Å and all at 6.29 Å) lies 38 meV per Co higher. An order that turns over less often, as with two layers up and two down, or unevenly, as with one spin in four, lies closer to parallel spins, at +26 meV per Co with the full k-points, but isn't counted as the best other state. The list leaves out further states, from +49 up."]}}